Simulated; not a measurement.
{"series": "In on the Al site of amorphous Al₂O₃ in a stack of amorphous Al₂O₃ on amorphous In₃GaZn₂O₈, by its depth at interface 1, amorphous In₃GaZn₂O₈ under amorphous Al₂O₃", "what_changes": "its depth, and with it the local bonds and strain, and the potential of any built-in field, which in a glass is an accident of this small cell", "about": "These values are gathered from the members' own records, and the series may have further members that aren't given here. A pair of members is compared in the methods that have both. The methods disagree on it if two put it in opposite orders, each by more than any stated margin, and it's otherwise too close to tell if one is within that margin. Signs are counted likewise. A percentage is null where the mean size is within the margin. Agreement between methods doesn't show that they're right.", "quantities": [{"quantity": "the formation energy of charge 0, in eV, with atoms exchanged with their elements", "methods_and_checks": ["Plane-wave PAW DFT, with waves that fade out about a cutoff of 510 eV and end at 561, the one k-point (¼, ¼, ¼) and 0.01 eV of Gaussian smearing. The meta-GGA r²SCAN and the screened hybrid HSE06 each relaxed all the atoms, at a fixed lattice. Each cell is a periodic stack of 200 to 350 atoms or so, and a charge's images are corrected for in a model of layered dielectrics. Each charge has the lowest form that a search found near that site with the charge kept at the defect. Where a level lies outside the stack's gap, one of its charges is only metastable, and may lie several eV over a form that gives its carrier to the bands. A layer's band edges are calculated apart, in the same functional on a k-mesh, and lined up by the potential at its inner atoms. They are the bulk material's, and lack a thin layer's confinement, though a monolayer's are those of the lone sheet. A crystal's have r²SCAN's shift from spin–orbit coupling, which nothing else has, and a glass's lie in the tails of its bands. Against 10 measured levels of dangling bonds at Si and SiC under SiO₂, HSE06 was 0.58 eV off on average (28% of the gap). That failed our check, as it did no better between like cases than predicting no change. On Si its +1/0 levels were on average 0.31 eV too low (28%), and its 0/−1 levels 0.13 eV too high (12%). On SiC those of a C adatom over a second-layer C, which may not be the measured centre, were 2.01 eV too high (62%). Against 46 measured levels of main-group defects in bulk crystals, placed in the middle of such stacks' channels, HSE06 gave a value for 43, and was 0.13 eV off on average (7% of the gap). That missed our marks, but beat predicting no change between like cases. Against 24 measured levels of transition metals placed likewise, HSE06 was 0.18 eV off on average (13% of the gap). That passed our check. Against 9 measured levels in insulators, which are less surely assigned, HSE06 gave a value for 7, and was 0.54 eV off on average (8% of the insulator's calculated gap), mostly too low. That missed our marks, but beat predicting no change between like cases. Against 36 measured valence offsets at insulators, HSE06 was 0.73 eV off on average (36% of their size), mostly too low. That missed our marks, but beat predicting no change between like cases. HSE06's isotropic hyperfine couplings were a median of 22% from 9 measured ones. That missed our marks, but beat predicting no change between like cases."], "members": [{"member": "0.4 Å into the amorphous In₃GaZn₂O₈ from interface 1, amorphous In₃GaZn₂O₈ under amorphous Al₂O₃ (at Al179, which was bonded to five O)", "HSE06": 4.23, "HISS": 4.33, "r²SCAN": 4.03}, {"member": "0.3 Å into the amorphous Al₂O₃ from interface 1, amorphous In₃GaZn₂O₈ under amorphous Al₂O₃ (at Al169, which was bonded to four O)", "note": "In charge 0 the atoms ended in different forms in HSE06 and r²SCAN, so part of their difference is one of structure. In a cell of twice the area, charge +1 didn't stay at the defect or gave no result, so it may be bound only by the small cell.", "HSE06": 4.53, "HISS": 4.72, "r²SCAN": 4.41}, {"member": "2.3 Å into the amorphous Al₂O₃ from interface 1, amorphous In₃GaZn₂O₈ under amorphous Al₂O₃ (at Al178, which was bonded to four O)", "note": "In charge 0 the atoms ended in different forms in HSE06 and r²SCAN, so part of their difference is one of structure.", "HSE06": 4.52, "HISS": 4.61, "r²SCAN": 4.38}, {"member": "5.3 Å into the amorphous Al₂O₃ from interface 1, amorphous In₃GaZn₂O₈ under amorphous Al₂O₃ (at Al174, which was bonded to five O)", "HSE06": 4.71, "HISS": 4.77, "r²SCAN": 4.57}], "agreement": {"margin": 0.05, "all methods": {"on_each_member's_sign": {"agree": 4, "disagree": 0}, "on_each_pair's_order": {"agree": 4, "disagree": 0, "too_close_to_tell": 2}}, "HISS against HSE06": {"on_each_member's_sign": {"agree": 4, "disagree": 0}, "on_each_pair's_order": {"agree": 4, "disagree": 0, "too_close_to_tell": 2}, "mean_difference": 0.11, "mean_absolute_difference_as_percent_of_the_mean_size": 2.4, "mean_absolute_difference_in_changes_between_members_as_percent_of_their_mean_size": 27.6}, "r²SCAN against HSE06": {"on_each_member's_sign": {"agree": 4, "disagree": 0}, "on_each_pair's_order": {"agree": 5, "disagree": 0, "too_close_to_tell": 1}, "mean_difference": -0.15, "mean_absolute_difference_as_percent_of_the_mean_size": 3.3, "mean_absolute_difference_in_changes_between_members_as_percent_of_their_mean_size": 16.6}}}]}